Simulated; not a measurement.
{"formula": "UCoAl", "space_group": "P-62m", "property": "Bader charges", "method": {"name": "r²SCAN, with Bader's analysis of the density", "program": "our DFT code", "known_error": "In our tests on over 100 crystals, our DFT code's and VASP's mean charges of an element differed by 0.01 e in the median, and by about 0.3 e at most, in perchlorates, where our DFT code's match a calculation with all the electrons."}, "notes": ["Sites are numbered by element in the order of the structure's list, and are given only where an element's atoms differ by 0.05 e or more.", "A Bader charge is not an oxidation state: in a salt it's usually smaller, and in an alloy it also counts how the atoms share the space.", "Our own script averages the atoms' charges, and gives any maximum of the density on a bond between two like atoms of a non-metal or metalloid to those atoms.", "Electrons between the atoms, as in an electride, count as an atom's unless the density has a maximum there.", "The values leave out spin–orbit coupling.", "The remaining notes are on the crystal's structure and ground state.", "r²SCAN puts the magnetic metals Cr, Fe and Co too low in energy beside many of their compounds, so one that has been made can seem unstable, most of all where that element is among its competing phases.", "A partly filled 5f shell has several states in r²SCAN, and a calculation can end in one that is up to 0.1 eV per atom above the lowest, with another gap and another ranking of the magnetic orders. In our tests, r²SCAN's volumes for metals with moments on uranium ran from 4% too small to 7% too large.", "DFT can miss strong correlation in the 5f bands of uranium, so the real states at the Fermi level may be quite different.", "r²SCAN can give a metal moments that are too large, or that the real one lacks, and can choose the wrong order."], "caution": "The crystal's structure or ground state is in some doubt; see the notes after the results.", "values": {"mean_charges_e": {"U": 1.01, "Co": -2.05, "Al": 1.04}, "charges_of_unlike_sites_e": {"Co1": -2.9, "Co2": -1.63}, "mean_basin_volumes_Å3": {"U": 20.6, "Co": 19.8, "Al": 10.0}}, "structure": {"cell": {"a": 6.622, "c": 3.977}, "sites": [["U", "3f", 0.4275, 0, 0], ["Co", "1a", 0, 0, 0], ["Co", "2d", "1/3", "2/3", 0.5], ["Al", "3g", 0.7676, 0, 0.5]], "relaxed_in": "r²SCAN", "starting_structure": "a calculated one from the Materials Project"}, "ground_state": {"method": "r²SCAN", "program": "our DFT code", "energy_above_hull_meV_per_atom": 69, "magnetic_order": "ferrimagnetic"}, "notes_on_the_results": {"notes": ["The remaining notes are on the crystal's structure and ground state.", "The ground state's moments on uranium are the spins alone, without the orbital moments that spin–orbit coupling brings. The real moments on uranium, and their order, may be quite different, and in many such metals they vanish."]}, "run_times": {"this_property": ["Our DFT code, r²SCAN single point with Bader charges (9 atoms, 832 k-points, spin-polarised): 3.5 min on 4 vCPUs (AMD EPYC)."]}}